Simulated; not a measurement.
{"formula": "CaScTiIr2", "space_group": "I-4m2", "property": "optical response and colour of a metal", "method": {"name": "r²SCAN", "program": "dft", "known_error": "In our tests on 21 metals, its reflectance near 633 nm missed the measured one by 4 percentage points in the median, but by 19 to 28 in copper, TiN and AuAl₂, and in an earlier test by 38 in VN."}, "notes": ["The spectrum is that of independent particles, without local fields or spin–orbit coupling. The free electrons' damping isn't calculated, but taken as 0.1 eV. The transitions between bands are smeared by 0.1 eV, and their lifetimes, which would smooth peaks and dips, are left out.", "A reflectance is a flat surface's at normal incidence, and the colour is that of its mirror reflection in daylight. They and ε are means over polarisations. The film is free-standing and has that mean ε, and the sunlight is AM1.5G. The sphere is far smaller than the wavelength, and a value for a range is a mean over photon energy. The dip is the lowest clear local minimum from 390 to 750 nm, and its place is only rough.", "The lowest plasmon is taken as the first energy at which ε₁ rises through zero with an ε₂ under 2, or under 5 if that zero is sharp. The strongest peak of energy loss can lie far higher. Over 8 eV ε₁ often grazes zero, so the plasmon can be many eV wide, and another zero could have counted. Its energy hasn't been tested against measurement."], "values": {"unscreened_plasma_energy_of_free_electrons_eV": 3.61, "least_unscreened_plasma_energy_over_polarisations_eV": 2.98, "polarisation_of_plasmon_and_onset": "along c", "lowest_plasmon_eV": 11.38, "interband_onset_eV": null, "reflectance_percent": {"450 nm": 45, "550 nm": 45, "633 nm": 47, "650 nm": 47}, "permittivity_at_633_nm": {"ε1": 4.6, "ε2": 17}, "dip_in_reflectance": {"wavelength_nm": 420, "reflectance_percent": 43}, "interband_ε2": {"0.5 eV": 43, "0.75 eV": 26, "1 eV": 20, "1.25 eV": 19, "1.5 eV": 17, "2 eV": 16, "3 eV": 13, "5 eV": 11}, "colour_CIELAB": {"L*": 73, "a*": 0, "b*": 0, "C*": 0}, "sunlight_absorbed_by_an_opaque_piece_percent": 50, "daylight_through_a_10_nm_film_percent": 28, "width_of_hyperbolic_range_eV": 0.0, "absorption_of_a_small_sphere_in_water_um2_per_um3": {"400 to 700 nm": 14, "700 to 1350 nm": 6.3}, "mean_interband_ε2_from_800_to_2500_nm": 23}, "structure": {"cell": {"a": 4.27, "c": 11.17}, "sites": [["Ca", "2a", 0, 0, 0], ["Sc", "2c", 0, 0.5, 0.25], ["Ti", "2d", 0, 0.5, 0.75], ["Ir", "4e", 0, 0, 0.3848]], "relaxed_in": "r²SCAN", "starting_structure": "a calculated one from the Alexandria database"}, "ground_state": {"method": "r²SCAN", "program": "dft", "energy_above_hull_meV_per_atom": 79, "magnetic_order": "none"}, "notes_on_the_results": {"notes": ["The free electrons' plasma energy is 3.61 eV (3.0 across c and 4.6 along c). The plasmon is given for light polarised along c, where the crystal conducts best. That polarisation's ε₁ first rises through zero at 1.11 eV, but with an ε₂ of 22 that is too damped to count as a plasmon. The lowest zero that is sharp, or has little loss, is the plasmon at 11.38 eV.", "Up to 8 eV, the mean ε₂ of the transitions between bands has a local peak of 44 at 0.5 eV. For light polarised along c, the ε₂ of the transitions between bands is already over 1 at 0.3 eV, the lowest energy that is looked at, so no onset is given. A clear window, in which it stays under 1 just above the plasmon, is looked for only where the plasmon lies under 5 eV.", "At 633 nm, depending on the polarisation, it reflects 45% across c and 50% along c, a contrast of 6 points by the unrounded values.", "The absorption of a small sphere of it in water has no strong, clear peak between 0.5 and 5 eV, but rises to 47 μm² per μm³ by 5 eV. The sphere's plasmon needs ε₁ near −3.5 and a small ε₂.", "From 2.39 eV to 3.37 eV, ε₁ is negative for one polarisation and positive for another, and that is the widest of several such stretches. But to count as hyperbolic it has to be larger in size than ε₂ in both, and no such range is 0.05 eV wide. Within that stretch it comes nearest at 2.72 eV, where ε is 5.2 + 13i across c and −3.4 + 16i along c."]}, "run_times": {"this_property": ["r²SCAN single point with independent-particle optics (5 atoms, 576 k-points, 89 bands, k·p interpolation between the k-points): 65 s on 4 vCPUs (Intel Xeon)."]}}